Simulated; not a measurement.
{"formula": "Ba2GaO3F", "space_group": "P4/nmm", "property": "band gap", "method": {"name": "HSE06, without phonons or spin–orbit coupling, but for the values that name the coupling", "program": "dft", "known_error": "In our tests on 31 oxides and halides of Zn, Cd, Ga, In, Ge, Sn or Sb, HSE06's gap was nearly always narrower than the measured one, by 0.55 eV on average."}, "structure": {"origin_choice": 2, "cell": {"a": 3.933, "c": 14.173}, "sites": [["Ba", "2c", 0.25, 0.25, 0.1031], ["Ba", "2c", 0.25, 0.25, 0.3775], ["Ga", "2c", 0.25, 0.25, 0.7762], ["O", "2c", 0.25, 0.25, 0.9095], ["O", "4f", 0.75, 0.25, 0.2497], ["F", "2c", 0.25, 0.25, 0.5725]], "relaxed_in": "r²SCAN", "starting_structure": "a calculated one from the Open Quantum Materials Database"}, "values": {"band_gap_eV": 3.82, "gap_type": "indirect", "valence_top_at": "M", "conduction_bottom_at": "Γ", "least_direct_gap_eV": 4.27, "least_direct_gap_at": "Γ", "band_gap_with_spin_orbit_eV": 3.82}, "ground_state": {"method": "r²SCAN", "program": "dft", "energy_above_hull_meV_per_atom": 42, "band_gap_eV": 2.76, "magnetic_order": "none"}, "notes_on_the_results": {"notes": ["Spin–orbit coupling doesn't change the gap in r²SCAN on this structure, and so is taken not to change HSE06's."]}, "run_times": {"this_property": ["HSE06 single point with band energies (14 atoms, 50 k-points, bands at 2 k-points): 23 s on 16 vCPUs (AMD EPYC).", "r²SCAN+SOC single point with band energies (14 atoms, 50 k-points, with a search for the band edges over many further k-points): 17 s on 16 vCPUs (AMD EPYC).", "Together these used 11 vCPU-minutes.", "Of these, the runs added for a study of the band edges with spin–orbit coupling (methods run: r²SCAN+SOC) used 4.5 vCPU-minutes.", "A calculation may also rest on runs that weren't added for it."]}}